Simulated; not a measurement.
{"material": "amorphous Al₈₀Ca₂₀ oxynitride with 5% N", "nominal_atomic_percent": {"Al": 33.81, "Ca": 8.45, "N": 2.89, "O": 54.85}, "how_its_cells_were_made": "The learned potential PET-MAD-S 1.6 cooled 6 melts of about 101 atoms (starting temperature 3200 to 3600 K) at 71 to 80 K/ps, with its pressure corrected to DFT's, to 45% of their starting temperature, and then to 300 K in a few ps. VASP, in r²SCAN+rVV10 without spin, then relaxed each glass's atoms and volume at 0 K. Springs kept the hot anions from pairing. So fast a quench leaves more disorder than a real glass has, and the composition may really crystallise or unmix.", "cell": "Number 6 of 6. One cell's values scatter about the glass's.", "atoms_in_the_cell": {"Al": 35, "Ca": 8, "N": 3, "O": 56}, "structure": {"method": "A learned potential's quench, last relaxed in r²SCAN+rVV10 by our DFT code.", "cubic_cell_side_angstrom": 10.583, "positions_angstrom": {"Al": [[0.42, 3.43, 3.04], [2.01, 5.97, 1.57], [10.23, 9.22, 6.65], [8.62, 9.71, 0.23], [9.31, 1.62, 0.12], [7.92, 6.86, 1.53], [8.4, 1.76, 3.0], [3.98, 7.2, 8.87], [5.58, 8.59, 0.63], [10.44, 3.25, 8.81], [1.51, 8.39, 4.1], [2.36, 3.49, 7.02], [2.17, 5.1, 9.46], [7.68, 4.13, 3.55], [8.04, 3.86, 0.16], [3.7, 1.12, 8.04], [3.11, 9.97, 10.52], [6.96, 3.3, 6.15], [4.92, 2.67, 3.36], [3.52, 0.0, 2.85], [6.94, 6.55, 4.2], [9.35, 9.91, 3.76], [6.76, 5.88, 9.65], [2.4, 4.84, 4.34], [7.33, 8.91, 5.95], [0.7, 0.67, 2.22], [4.04, 7.63, 3.34], [8.74, 6.45, 6.88], [5.37, 0.45, 5.49], [0.29, 8.74, 1.05], [10.12, 3.75, 5.79], [0.69, 0.12, 9.05], [5.04, 3.8, 8.83], [6.66, 9.38, 2.99], [5.23, 9.17, 7.93]], "Ca": [[8.17, 1.0, 7.62], [2.78, 2.38, 0.44], [6.07, 1.39, 0.42], [1.35, 1.03, 5.43], [4.9, 5.71, 6.19], [1.38, 6.76, 6.63], [10.0, 6.82, 9.64], [4.93, 5.05, 1.44]], "N": [[8.24, 2.5, 1.33], [2.49, 0.33, 9.13], [4.48, 8.8, 9.75]], "O": [[10.06, 0.98, 3.7], [6.36, 4.13, 10.17], [4.53, 10.49, 7.0], [8.79, 3.09, 9.35], [6.15, 9.55, 4.82], [4.04, 0.3, 1.15], [0.47, 4.77, 9.34], [8.43, 5.56, 0.33], [3.99, 4.06, 3.95], [9.78, 0.13, 1.26], [4.74, 2.83, 1.64], [9.05, 8.09, 0.87], [4.97, 5.77, 9.16], [3.12, 3.88, 8.59], [7.66, 7.89, 3.12], [2.06, 0.83, 3.31], [9.31, 3.53, 3.68], [5.22, 6.79, 4.28], [0.92, 7.1, 0.87], [6.94, 9.42, 7.56], [3.04, 1.96, 6.63], [8.93, 9.56, 5.47], [6.92, 9.69, 0.96], [5.11, 8.77, 2.36], [3.07, 9.08, 3.7], [1.36, 4.9, 2.81], [1.07, 9.0, 5.67], [10.46, 0.15, 7.45], [7.26, 5.54, 2.65], [7.89, 6.18, 8.37], [7.83, 0.07, 3.2], [10.44, 9.31, 9.86], [0.11, 8.91, 3.06], [8.22, 0.51, 9.79], [2.66, 4.95, 6.14], [9.96, 5.46, 6.09], [0.6, 3.15, 7.21], [6.41, 7.01, 0.48], [4.55, 7.69, 7.28], [1.69, 9.89, 1.13], [2.32, 6.7, 8.77], [2.73, 4.76, 0.47], [6.47, 1.6, 6.12], [7.59, 7.2, 5.75], [6.76, 2.65, 3.61], [3.53, 6.71, 1.97], [4.83, 2.02, 9.13], [4.63, 0.98, 3.94], [0.73, 2.38, 1.69], [2.22, 6.77, 4.37], [0.24, 1.74, 9.71], [5.83, 3.98, 7.29], [9.92, 7.71, 7.41], [7.06, 4.81, 5.07], [1.04, 3.38, 4.73], [8.68, 2.94, 6.37]]}}, "density": {"method": "The volume that VASP's r²SCAN+rVV10 gave after the learned potential's quench.", "known_error": "It was 4% from the measured density (root mean square) in 45 oxide glasses and dense films.", "g_per_cm3": 3.09}, "thermal_conductivity": {"method": "Calculated by the harmonic theory of Allen and Feldman, in r²SCAN+rVV10 without spin, by our plane-wave PAW DFT code. That relaxed the cell's atoms again at its volume, to 0.003 eV/Å, and found its force constants by perturbation theory, at 500 eV and Γ. They were interpolated to 4×4×4 wavevectors, with the long-ranged forces of the Born charges. A mode's diffusivity sums its couplings to the others by the heat flux, and we gave that sum's delta function a Gaussian's standard deviation of 1.4 meV, which is four spacings of the lower half of the modes. The modes have Bose–Einstein statistics, and the structure is frozen at every temperature. Anharmonicity, the long free paths of sound waves, any electrons' heat and a film's interfaces are left out.", "known_error": "It usually reads low, and it failed its check on films. For about 55 bulk oxide glasses at room temperature, it gave a median 0.8 of the measured value, and 0.65 to 1.1 for eight in ten. About a quarter of those were measured as diffusivities, which we multiplied by our own heat capacities. For 19 oxide and nitride films the median was 0.8 too, but that range was 0.5 to 1.6, and it predicted the changes between one laboratory's films no better than assuming none. In–Zn and In–Ga–Zn oxides read 0.45 to 0.75, and no oxide of Hf or Zr could be checked. Other temperatures are nearly unchecked, and the cold values can be much lower still, as Si₃N₄'s was at 100 K.", "at_300_k_w_per_m_k": 1.38, "along_x_y_and_z_at_300_k_w_per_m_k": [1.32, 1.47, 1.34], "by_temperature_w_per_m_k": {"100 K": 0.584, "150 K": 0.885, "200 K": 1.1, "250 K": 1.26, "300 K": 1.38, "400 K": 1.52, "500 K": 1.61, "600 K": 1.66}}, "dielectric_response": {"method": "Perturbation theory in r²SCAN+rVV10 by our DFT code, on a shifted 2×2×2 mesh, with the ions' part from the harmonic modes at Γ. One soft mode can dominate that part in a cell.", "known_error": "These weren't themselves checked against measurements. In 356 oxide cells both constants were a median 2% above those of a method in VASP, whose static constant erred by about 25% against measured oxides. That one was 1.6 to 1.8 times too high for five of nine films with much La or Zr, and only 0.4 to 0.6 of the four highest measured constants, those of Nb₂O₅, SrTa₂O₆, LaLuO₃ and a bismuth borate.", "electronic_dielectric_constant": 2.93, "static_dielectric_constant": 11.2, "mean_born_charges_e": {"Al": 2.67, "Ca": 2.38, "N": -2.15, "O": -1.89}}, "run_times": ["r²SCAN+rVV10 relaxation, perturbation theory with a field and Allen–Feldman sums in our DFT code (102 atoms): 342 s on 16 vCPUs (AMD EPYC)."]}